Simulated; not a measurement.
{"layers_of": "N", "formula": "N", "series": "Only the coverage changes.", "face": "tetragonal MoSi₂(110)", "about": "Part of a network of reactions for the thermal atomic layer deposition of MoSi2 on itself. The slab was cut from the crystal at rev-vdW-DF2's lattice (a = 3.215, c = 7.867 Å), and is 6.8 Å thick, with its lowest 50% of atoms held and Mo and Si outermost. In rev-vdW-DF2 its surface energy is 8% above that of the lowest face that was tried, (112), at chemical potentials midway between those of the film's equilibria with its two neighbouring solids. In rev-vdW-DF2's tests of this slab with Cl, CO and an adatom, a finer k-mesh than the energies' moved an energy of adsorption by up to 0.005 eV (0.2%), a wider cell (where the site was the same) by 0.007 eV (0.3%), and more held layers by 0.04 eV (2.1%), where the percentages are of those energies' mean size. The film is taken to be this form of the crystal, though it may grow in another, or be amorphous.", "method": "Plane-wave PAW DFT in our DFT code. rev-vdW-DF2 made the structures and vibrations, from starts that learned potentials proposed, and r²SCAN+rVV10, optB88-vdW and RPBE are single points on those structures. optB88-vdW is close kin to rev-vdW-DF2, so their agreement shows little. RPBE has no dispersion, so it binds large fragments too weakly, to the slab and to each other. A star marks what is adsorbed. Energies are electronic, with no zero-point energy unless they say so. PET-MAD ran with D3 dispersion. The slab is Mo28Si56, with its lowest 42 atoms held, in a cell of 1.25 nm² by 22.5 Å, with a dipole correction. Its k-mesh is 2×2 shifted for structures and 3×3 for energies, which are extrapolated from a Gaussian smearing of 0.2 eV. Each energy had a search for lower electronic states. rev-vdW-DF2's also tested for a magnet, and the other methods have spin only where it found one. Each layer is the lowest that was found with every copy whole and touching the slab, and with no atom of the slab over about 1.8 Å from its site. It has to repeat with the cell, so an order that doesn't fit is missed. Copies may not come within bonding distance, of about 1.25 single bonds, except by metal, Si or B atoms, or as bare P. Nothing here tests a layer against breaking up, or against a compound of the film.", "known_errors": ["Against 9 binding energies of H, O and small molecules on Ru, Rh and Ir, derived from measurements, the mean absolute error was 0.33 eV (29% of the mean size) in rev-vdW-DF2, 0.49 (43%) in r²SCAN+rVV10, 0.33 (29%) in optB88-vdW and 0.29 (25%) in RPBE. In rev-vdW-DF2, all of them were too strong. RPBE's error is mostly that of NH₃ and two alkanes, which it binds too weakly or not at all. In rev-vdW-DF2, 7 differences between them of over 0.2 eV (0.61 on average) were 25% off, and 100% had the right sign. So rev-vdW-DF2 missed our pass mark (0.2 eV and 25%, with differences under 50% off and 85% right in sign). Trends between faces are barely tested. No measured case had a halogen, a precursor or a large ligand, or was on Mo or a compound.", "Against the 7 densest layers seen in vacuum on Ru and Rh, the mean absolute error was 0.10 of a layer (17% of the mean size) in rev-vdW-DF2, 0.14 (23%) in r²SCAN+rVV10, 0.10 (17%) in optB88-vdW and 0.08 (14%) in RPBE. Ours end where one more molecule binds by under 30 kT, partly at assumed temperatures, and Cl's and Br's were 56% and 31% too dense in rev-vdW-DF2, though slow sticking may limit the measured ones. Against 2 measured falls of binding with coverage on Ru, the mean absolute error was 0.18 eV (41% of the mean size) in rev-vdW-DF2, 0.15 (34%) in r²SCAN+rVV10, 0.18 (40%) in optB88-vdW and 0.07 (16%) in RPBE. So rev-vdW-DF2 met our pass mark (20% in the layers, and 0.2 eV and 50% in the falls). No measured case was of a large ligand, or on Mo or a compound.", "For 42 random fragments and faces, a search twice as long from another seed differed by 0.010 eV a copy on average over 216 counts (4% of their mean change with coverage), and 0.24 at worst, where no atom of the slab had moved by over 0.8 Å. Where one had, it was 0.037 eV a copy on average over 69 counts (11% of their mean change with coverage), and 0.23 at worst.", "In 54 random cases with no spin in the narrower cells, VASP's r²SCAN+rVV10 gave the changes in a copy's mean energy with coverage within 0.011 eV of this program's on average (2.4% of their mean size), and 0.05 eV at worst."], "search": "At each count the learned potential PET-MAD began 64 to 144 relaxations, of ordered and random arrangements and of changes to the lowest. Another learned potential also ranked the lowest, with short anneals. DFT relaxed up to 4 of each count, and a lower one may exist.", "reaction": "½ N2(g) → N*", "how_to_read": "A further copy's energy is the mean for those added since the row before. Structures have z from the clean slab's highest atom. Only the last listed copy vibrates, with everything else still, and it needn't be a typical one.", "clean_face_in_rev-vdW-DF2": {"sides_Å": [[12.02, 0.0], [-6.0, 10.42]], "repeats_of_its_smallest_cell": 7, "work_function_eV": 4.45, "highest_atoms_Å": "Si -1.30 7.20 -2.26; Si -4.73 10.17 -2.26; Si 2.13 4.22 -2.26; Si 2.99 8.68 -2.26; Si 5.56 1.24 -2.26; Si 6.42 5.71 -2.26; Si 9.86 2.73 -2.26; Si 0.45 9.17 -2.26; Si 3.02 1.73 -2.26; Si 3.88 6.20 -2.26; Si 10.75 0.25 -2.26; Si 7.31 3.22 -2.26; Si -3.84 7.69 -2.26; Si -0.41 4.71 -2.26; Mo -2.14 9.67 -2.31; Mo 0.43 2.23 -2.31; Mo 1.29 6.70 -2.31; Mo 8.16 0.74 -2.31; Mo 4.72 3.72 -2.31; Mo 5.58 8.19 -2.31; Mo -3.00 5.21 -2.31; Si -0.90 9.43 0.00; Si 1.68 1.99 0.00; Si 2.54 6.45 0.00; Si 9.40 0.50 0.00; Si 5.97 3.48 0.00; Si 6.83 7.94 0.00; Si -1.76 4.97 0.00; Si 0.04 6.94 0.00; Si -3.39 9.92 0.00; Si 3.48 3.96 0.00; Si 4.34 8.43 0.00; Si 6.91 0.99 0.00; Si 7.77 5.45 0.00; Si -0.82 2.48 0.00; Mo -2.57 7.44 -0.11; Mo 0.00 0.00 -0.11; Mo 0.86 4.46 -0.11; Mo 1.72 8.93 -0.11; Mo 4.29 1.49 -0.11; Mo 5.15 5.95 -0.11; Mo 8.59 2.98 -0.11"}, "layers": [{"copies": 1, "per_nm²": 0.8, "each_further_copy_eV": {"rev-vdW-DF2": -1.36, "r²SCAN+rVV10": -1.59, "optB88-vdW": -1.38, "RPBE": -0.88, "range": "0.71 eV, 55% of their mean size (0.23 eV without RPBE)", "signs": "agree"}, "in_rev-vdW-DF2": {"copies_by_their_bonds": {"N to 2 Mo and 2 Si": 1}, "bonds_to_the_slab_Å": {"N–Mo": "2.40", "N–Si": "1.74 to 1.75"}, "mean_bader_charge_e": -1.98, "work_function_eV": 4.57, "largest_move_of_a_slab_atom_Å": 0.23, "the_last_copy's_wavenumbers_cm-1": "211 476 747", "structure_Å": "N -0.43 8.19 0.80"}}, {"copies": 3, "per_nm²": 2.4, "each_further_copy_eV": {"rev-vdW-DF2": -1.2, "r²SCAN+rVV10": -1.37, "optB88-vdW": -1.22, "RPBE": -0.7, "range": "0.67 eV, 60% of their mean size (0.17 eV without RPBE)", "signs": "agree"}, "mean_of_all_copies_eV": {"rev-vdW-DF2": -1.26, "r²SCAN+rVV10": -1.44, "optB88-vdW": -1.28, "RPBE": -0.76}, "in_rev-vdW-DF2": {"copies_by_their_bonds": {"N to 2 Mo and 2 Si": 3}, "bonds_to_the_slab_Å": {"N–Mo": "2.33 to 2.46", "N–Si": "1.74 to 1.75"}, "to_the_nearest_other_copy_Å": "4.68 to 5.96", "mean_bader_charge_e": -1.97, "work_function_eV": 4.78, "largest_move_of_a_slab_atom_Å": 0.25, "the_last_copy's_wavenumbers_cm-1": "231 477 741", "structure_Å": "N 3.36 7.44 0.81; N -4.21 8.91 0.79; N -1.32 3.71 0.79"}}, {"copies": 7, "per_nm²": 5.6, "mean_of_all_copies_eV": {"rev-vdW-DF2": -0.75, "r²SCAN+rVV10": -0.88, "optB88-vdW": -0.81, "RPBE": -0.27}, "in_rev-vdW-DF2": {"copies_by_their_bonds": {"N to 1 Mo and 2 Si": 6, "N to 2 Mo and 2 Si": 1}, "bonds_to_the_slab_Å": {"N–Mo": "2.07 to 2.59", "N–Si": "1.67 to 1.81"}, "to_the_nearest_other_copy_Å": "2.83 to 3.37", "mean_bader_charge_e": -1.98, "work_function_eV": 5.12, "largest_move_of_a_slab_atom_Å": 1.41, "the_last_copy_is_bonded": "N to 1 Mo and 2 Si", "the_last_copy's_wavenumbers_cm-1": "473 528 798", "structure_Å": "N -0.77 8.07 0.88; N 2.67 7.81 1.24; N 4.61 9.98 1.33; N 8.23 1.34 1.07; N 2.86 5.01 0.86; N -4.05 8.83 0.83; N 5.55 7.27 1.35"}}, {"copies": 10, "per_nm²": 8.0, "mean_of_all_copies_eV": {"rev-vdW-DF2": -0.58, "r²SCAN+rVV10": -0.69, "optB88-vdW": -0.63, "RPBE": -0.09}, "in_rev-vdW-DF2": {"copies_by_their_bonds": {"N to 1 Mo and 2 Si": 7, "N to 2 Mo and 2 Si": 3}, "bonds_to_the_slab_Å": {"N–Mo": "2.01 to 2.56", "N–Si": "1.67 to 1.76"}, "to_the_nearest_other_copy_Å": "2.75 to 3.94", "mean_bader_charge_e": -1.95, "work_function_eV": 5.39, "largest_move_of_a_slab_atom_Å": 1.48, "the_last_copy_is_bonded": "N to 2 Mo and 2 Si", "the_last_copy's_wavenumbers_cm-1": "336 513 787", "structure_Å": "N 4.46 10.00 1.13; N 5.26 7.29 1.50; N -0.56 8.20 0.80; N 7.78 0.68 1.23; N -0.85 3.78 0.85; N 7.93 6.95 0.93; N 7.21 4.08 0.99; N 2.19 0.75 0.74; N 2.45 7.90 1.22; N 2.80 5.14 0.80"}}, {"copies": 14, "per_nm²": 11.2, "mean_of_all_copies_eV": {"rev-vdW-DF2": -0.46, "r²SCAN+rVV10": -0.56, "optB88-vdW": -0.55, "RPBE": 0.04}, "in_rev-vdW-DF2": {"copies_by_their_bonds": {"N to 1 Mo and 2 Si": 10, "N to 2 Mo and 2 Si": 4}, "bonds_to_the_slab_Å": {"N–Mo": "2.00 to 2.55", "N–Si": "1.68 to 1.77"}, "to_the_nearest_other_copy_Å": "2.62 to 2.94", "copies_under_a_slab_atom": 3, "mean_bader_charge_e": -1.98, "work_function_eV": 5.49, "largest_move_of_a_slab_atom_Å": 1.63, "the_last_copy_is_bonded": "N to 2 Mo and 2 Si", "the_last_copy's_wavenumbers_cm-1": "246 442 957", "structure_Å": "N 2.42 7.63 1.50; N -3.66 6.71 1.57; N 3.55 5.28 0.85; N 6.90 4.49 0.76; N 9.37 3.80 2.06; N 2.82 2.52 0.71; N 10.41 1.64 0.54; N 7.83 1.34 1.27; N -0.44 8.08 0.74; N 0.40 3.13 1.60; N -2.32 10.32 1.12; N 7.07 9.03 0.75; N 5.38 7.13 2.02; N 4.08 9.47 0.66"}}, {"copies": 15, "per_nm²": 12.0, "mean_of_all_copies_eV": {"rev-vdW-DF2": -0.47, "r²SCAN+rVV10": -0.58, "optB88-vdW": -0.56, "RPBE": 0.04}, "in_rev-vdW-DF2": {"copies_by_their_bonds": {"N to 1 Mo and 2 Si": 11, "N to 2 Mo and 2 Si": 3, "N to 1 Mo and 3 Si": 1}, "bonds_to_the_slab_Å": {"N–Mo": "1.93 to 2.41", "N–Si": "1.66 to 1.95"}, "to_the_nearest_other_copy_Å": "2.55 to 2.88", "copies_under_a_slab_atom": 3, "mean_bader_charge_e": -2.0, "work_function_eV": 5.17, "largest_move_of_a_slab_atom_Å": 1.58, "the_last_copy_is_bonded": "N to 1 Mo and 2 Si", "the_last_copy's_wavenumbers_cm-1": "390 598 685", "structure_Å": "N 8.05 0.35 1.11; N 1.15 0.74 1.74; N 2.54 7.95 1.01; N 4.61 9.65 0.56; N 2.90 5.21 0.80; N 0.53 3.53 1.90; N 8.16 6.44 1.35; N 10.56 1.79 0.49; N 7.52 8.81 0.56; N 5.33 7.26 1.99; N -2.50 4.12 1.47; N -2.06 10.28 1.43; N 3.20 2.54 0.99; N -0.11 8.25 0.88; N 6.13 4.50 1.20"}}, {"copies": 16, "per_nm²": 12.8, "mean_of_all_copies_eV": {"rev-vdW-DF2": -0.4, "r²SCAN+rVV10": -0.5, "optB88-vdW": -0.47, "RPBE": 0.11}, "in_rev-vdW-DF2": {"copies_by_their_bonds": {"N to 1 Mo and 2 Si": 11, "N to 2 Mo and 2 Si": 5}, "bonds_to_the_slab_Å": {"N–Mo": "1.98 to 2.53", "N–Si": "1.66 to 1.88"}, "to_the_nearest_other_copy_Å": "2.44 to 2.95", "copies_under_a_slab_atom": 3, "mean_bader_charge_e": -1.97, "work_function_eV": 5.58, "largest_move_of_a_slab_atom_Å": 1.64, "the_last_copy_is_bonded": "N to 2 Mo and 2 Si", "the_last_copy's_wavenumbers_cm-1": "253 553 772", "structure_Å": "N -0.51 8.19 0.81; N 9.81 4.12 1.22; N 8.18 6.54 1.04; N -2.99 8.96 1.39; N 0.64 3.21 1.81; N 2.36 7.90 0.96; N 2.97 5.18 0.76; N -5.22 8.70 -0.17; N 10.43 1.69 0.41; N 5.23 0.43 2.21; N 3.50 2.51 1.05; N 5.29 7.16 1.82; N 1.43 0.71 0.59; N 8.07 1.59 1.49; N 4.34 9.72 0.91; N 6.65 4.16 0.84"}}, {"copies": 17, "per_nm²": 13.6, "mean_of_all_copies_eV": {"rev-vdW-DF2": -0.38, "r²SCAN+rVV10": -0.46, "optB88-vdW": -0.47, "RPBE": 0.15}, "in_rev-vdW-DF2": {"copies_by_their_bonds": {"N to 1 Mo and 2 Si": 12, "N to 2 Mo and 2 Si": 4, "N to 1 Mo and 3 Si": 1}, "bonds_to_the_slab_Å": {"N–Mo": "2.03 to 2.40", "N–Si": "1.65 to 2.10"}, "to_the_nearest_other_copy_Å": "2.50 to 2.89", "copies_under_a_slab_atom": 3, "mean_bader_charge_e": -2.0, "work_function_eV": 5.09, "largest_move_of_a_slab_atom_Å": 1.55, "the_last_copy_is_bonded": "N to 1 Mo and 2 Si", "the_last_copy's_wavenumbers_cm-1": "415 606 856", "structure_Å": "N 8.36 6.24 1.60; N -1.62 1.37 0.57; N 2.24 5.24 0.92; N -2.89 8.60 1.29; N 2.80 8.04 1.04; N 3.50 2.71 1.05; N 5.01 0.43 2.02; N 6.21 4.32 1.00; N 7.14 8.34 -0.21; N 8.03 0.59 1.80; N 1.80 0.48 0.69; N 5.76 6.99 1.85; N 4.96 9.56 1.55; N 9.00 3.58 1.02; N -0.99 5.79 0.50; N 0.07 8.43 1.00; N 0.64 2.97 1.30"}}, {"copies": 21, "per_nm²": 16.8, "mean_of_all_copies_eV": {"rev-vdW-DF2": -0.11, "r²SCAN+rVV10": -0.19, "optB88-vdW": -0.22, "RPBE": 0.47}, "in_rev-vdW-DF2": {"copies_by_their_bonds": {"N to 1 Mo and 2 Si": 21}, "bonds_to_the_slab_Å": {"N–Mo": "2.00 to 2.27", "N–Si": "1.65 to 1.73"}, "to_the_nearest_other_copy_Å": "2.60 to 2.61", "copies_under_a_slab_atom": 7, "mean_bader_charge_e": -2.0, "work_function_eV": 4.82, "largest_move_of_a_slab_atom_Å": 1.53, "the_last_copy's_wavenumbers_cm-1": "346 708 922", "structure_Å": "N 2.39 4.80 0.45; N 1.53 0.33 0.45; N 6.68 6.29 0.45; N 5.83 1.82 0.44; N -1.04 7.77 0.45; N 10.12 3.30 0.44; N 3.25 9.26 0.45; N -2.83 5.86 1.74; N 8.33 1.41 1.75; N 1.46 7.35 1.75; N 0.61 2.89 1.74; N 5.76 8.85 1.75; N 4.90 4.38 1.74; N 4.04 -0.08 1.74; N -3.77 8.24 1.18; N 7.39 3.77 1.16; N 0.53 9.72 1.17; N -0.34 5.26 1.16; N 10.82 0.79 1.17; N 3.96 6.75 1.17; N 3.10 2.28 1.16"}}], "denser_layers": "With 22 copies PET-MAD's relaxations left no such layer: two copies came within bonding distance (22 starts); one of the slab's atoms left its site (10 starts). DFT didn't try that count. So the last row is where the search ended, and a real layer may saturate before or after it.", "unevenness": "In rev-vdW-DF2 these counts lie above patches of a thinner and a denser layer: 14 (0.34 eV a cell), 16 (0.33 eV a cell). Either the copies gather into islands, or the denser layer rebuilds the face, or the cell or the search missed a lower arrangement.", "lower_structures": ["In rev-vdW-DF2, with 14 in the cell, a start in which one of the slab's atoms left its site ended 0.40 eV a cell lower, so that layer is at best metastable."], "whether_the_methods_agree_on_further_copies": {"margin_eV": 0.05, "on_each_member's_sign": {"agree": 2, "disagree": 0}, "on_each_pair's_order": {"agree": 1, "disagree": 0}}, "doubts": ["Some of these results are doubtful; see the notes after them."], "notes_on_the_results": {"doubts": ["With 7, 10, 14, 15, 16, 17, 21 in the cell, atoms of the slab move by up to 1.6 Å, which the listed structures don't show. So those energies include a lifting of atoms or a rebuilding of the face, which wasn't searched for itself. They can lie several eV a cell above the lowest, so no further copy's energy is listed between such a row and the next."]}, "run_times": ["a search for a fragment's layers with the learned potential PET-MAD (112 atoms): 4,947 s on 16 vCPUs (AMD EPYC).", "anneals by molecular dynamics, and relaxations with a learned potential, and not DFT, 9 runs (85 to 105 atoms): 76 to 141 s each on one shared H100.", "relaxations with a learned potential, and not DFT, 9 runs (85 to 105 atoms): 1 to 4 s each on one shared H100.", "rev-vdW-DF2 relaxation of a slab in our DFT code, 32 runs (84 to 105 atoms): 23 to 401 s each on 16 vCPUs (AMD EPYC, Intel Xeon).", "rev-vdW-DF2 single point on a slab in our DFT code, with a search for lower electronic states, 11 runs (84 to 105 atoms): 35 to 954 s each on 16 vCPUs (AMD EPYC, Intel Xeon).", "r²SCAN+rVV10 single point on a slab in our DFT code, with a search for lower electronic states, 10 runs (84 to 105 atoms): 97 to 380 s each on 16 vCPUs (AMD EPYC, Intel Xeon).", "optB88-vdW single point on a slab in our DFT code, with a search for lower electronic states, 10 runs (84 to 105 atoms): 47 to 283 s each on 16 vCPUs (AMD EPYC, Intel Xeon).", "RPBE single point on a slab in our DFT code, with a search for lower electronic states, 10 runs (84 to 105 atoms): 32 to 101 s each on 16 vCPUs (AMD EPYC, Intel Xeon).", "rev-vdW-DF2 force constants of an adsorbate by finite differences in our DFT code, 9 runs (85 to 105 atoms): 65 to 259 s each on 16 vCPUs (AMD EPYC, Intel Xeon)."]}